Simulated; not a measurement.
{"formula": "KInW2O8", "space_group": "P-3m1", "property": "spin–orbit splittings at the band edges", "method": {"name": "r²SCAN with spin–orbit coupling", "program": "dft", "known_error": "In our tests on 11 semiconductors with no atom heavier than tellurium, r²SCAN's split-off energies were typically 5% under the measured ones (in Carrier and Wei, arXiv:cond-mat/0403409), while its gaps are usually too narrow, and its spin splittings have had only one test against measurement (Sakano et al., arXiv:1205.3005)."}, "notes": ["The bands, and so the gap, were made self-consistent with spin–orbit coupling, with no atom moved.", "The crystal has an inversion, which with time reversal keeps every level twofold, so no band's spins are split.", "Coordinates of k are in the reciprocal axes of the conventional cell.", "The remaining notes are on the crystal's structure and ground state.", "A real form can lie above another if it is made at high pressure or temperature. DFT can also misrank two forms, as r²SCAN puts rutile above anatase, and hcp Co above bcc.", "In a wide-gap oxide of Ti, V, Nb, Ta, Mo or W, the gap in r²SCAN is typically 0 to 15% below the measured edge of absorption, by our tests."], "caution": "The crystal's structure or ground state is in some doubt; see the notes after the results.", "structure": {"cell": {"a": 5.853, "c": 7.198}, "sites": [["K", "1a", 0, 0, 0], ["In", "1b", 0, 0, 0.5], ["W", "2d", "1/3", "2/3", 0.2409], ["O", "2d", "1/3", "2/3", 0.9996], ["O", "6i", 0.1659, 0.8341, 0.3187]], "relaxed_in": "r²SCAN", "starting_structure": "a measured one from the Crystallography Open Database"}, "values": {"r²SCAN_gap_without_the_coupling_eV": 5.2, "r²SCAN_gap_with_the_coupling_eV": 5.16, "valence_top_at": "M", "conduction_bottom_at": "near k = (0.37, 0, 0.37)", "valence_spin_splitting_meV": 0, "valence_spin_splitting_coefficient_α_eV_Å": 0, "conduction_spin_splitting_meV": 0, "conduction_spin_splitting_coefficient_α_eV_Å": 0}, "ground_state": {"method": "r²SCAN", "program": "dft", "energy_above_hull_meV_per_atom": 34, "magnetic_order": "none"}, "notes_on_the_results": {"notes": ["Without the coupling, neither edge is a threefold level that lies clear of the other bands, so no split-off energy is given.", "The remaining notes are on the crystal's structure and ground state.", "The crystal's relaxation began in space group P-3c1 with 24 atoms in the primitive cell, and ended within 0.03 Å of the higher symmetry of space group P-3m1.", "The crystal lies 34 meV per atom above another structure of this formula, one built by analogy in space group C2/c."]}, "run_times": {"this_property": ["r²SCAN+SOC single point with band energies (12 atoms, 4×4×4 k-mesh, with a search for the band edges over many further k-points): 8 s on 16 vCPUs (AMD EPYC)."]}}